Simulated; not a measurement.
{"formula": "La2H4Se", "space_group": "R-3m", "property": "elastic stiffness", "method": {"name": "r²SCAN, from the stresses under strains of about 1% with the atoms relaxed, at 0 K", "program": "dft", "known_error": "In our tests of r²SCAN on semiconductors and insulators without moments, the bulk modulus was typically 6% from the measured one (167 crystals), and the shear modulus 4%, mostly too high (57)."}, "notes": ["The constants are the independent ones, in Voigt's notation, with x along a and y in the plane of a and b.", "The first three moduli are a polycrystal's, as Hill's means of Reuss's and Voigt's bounds, and they give the sound speeds and the Debye temperature. The hydrostatic bulk modulus is a single crystal's, in the limit of zero pressure. The minimum conductivity is Cahill's estimate of what vibrations alone would carry in the same solid fully disordered, at high temperature, and isn't the crystal's.", "An elastically stable crystal can still have unstable vibrations.", "The remaining notes are on the crystal's structure and ground state.", "The gap in r²SCAN is typically 20 to 30% too narrow, by our tests."], "values": {"bulk_modulus_GPa": 71.5, "shear_modulus_GPa": 45.4, "young_modulus_GPa": 112, "poisson_ratio": 0.24, "elastically_stable": true, "elastic_constants_GPa": {"C11": 153, "C12": 42.2, "C13": 30.1, "C33": 136, "C44": 33.2, "C14": 2.4}, "density_g_per_cm3": 5.55, "hydrostatic_bulk_modulus_GPa": 71.3, "bulk_modulus_bounds_GPa": [71.3, 71.8], "shear_modulus_bounds_GPa": [43.8, 47.0], "universal_anisotropy_index": 0.37, "bulk_over_shear_modulus": 1.58, "young_moduli_along_x_y_z_GPa": [137, 137, 127], "linear_compressibilities_along_x_y_z_per_TPa": [4.28, 4.28, 5.47], "longitudinal_sound_speed_km_per_s": 4.88, "transverse_sound_speed_km_per_s": 2.86, "mean_sound_speed_km_per_s": 3.17, "debye_temperature_K": 379, "minimum_lattice_thermal_conductivity_W_per_m_K": 0.95}, "structure": {"cell": {"a": 4.054, "c": 22.741}, "sites": [["La", "6c", 0, 0, 0.2431], ["H", "6c", 0, 0, 0.1361], ["H", "6c", 0, 0, 0.4328], ["Se", "3a", 0, 0, 0]], "relaxed_in": "r²SCAN", "starting_structure": "a calculated one, made by putting other elements into a structure from the Materials Project or the Crystallography Open Database and relaxing it with the learned potential PET-OMat"}, "ground_state": {"method": "r²SCAN", "program": "dft", "energy_above_hull_meV_per_atom": 0, "magnetic_order": "none"}, "run_times": {"this_property": ["r²SCAN relaxation in a fixed cell for the elastic constants, 4 runs (7 atoms, 196 k-points, 4 steps): 7 to 25 s each on 4 vCPUs, summing to 58 s."]}}